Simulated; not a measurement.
{"formula": "Rh2PtCu", "space_group": "I-4m2", "property": "electric field gradients and quadrupole couplings", "method": {"name": "r²SCAN", "program": "dft", "known_error": "These runs use's own PAW data, which differ from the ground state's."}, "notes": ["The gradients are for atoms at rest. Vzz is the tensor's principal value of largest size. A coupling is the size of eQVzz/h, for the isotope's tabulated quadrupole moment Q (Stone, IAEA, INDC(NDS)-0833, 2021). A site's number counts its element's sites in the structure's order.", "Spin–orbit coupling is left out, which can move the gradients at and beside Pt. In our tests it moved some heavy elements' by next to nothing, and Bi's in Bi₂Se₃ by over half.", "We haven't compared a gradient at Pt with measurement, so the known error doesn't cover it."], "caution": "Some of these results are doubtful; see the notes after them.", "structure": {"cell": {"a": 3.803, "c": 7.533}, "sites": [["Rh", "2a", 0, 0, 0], ["Rh", "2c", 0, 0.5, 0.25], ["Pt", "2b", 0, 0, 0.5], ["Cu", "2d", 0, 0.5, 0.75]], "relaxed_in": "r²SCAN", "starting_structure": "a calculated one from the Alexandria database"}, "values": {"sites": {"Rh1": {"Vzz_1e21_V_per_m2": 2.45, "asymmetry": 0.0}, "Rh2": {"Vzz_1e21_V_per_m2": 0.71, "asymmetry": 0.0}, "Pt": {"Vzz_1e21_V_per_m2": 1.97, "asymmetry": 0.0, "Vzz_axis": "along c"}, "Cu": {"Vzz_1e21_V_per_m2": 0.9, "asymmetry": 0.0, "isotope": "63Cu", "quadrupole_coupling_size_MHz": 4.77, "highest_NQR_line_MHz": 2.39}}}, "ground_state": {"method": "r²SCAN", "program": "dft", "energy_above_hull_meV_per_atom": 39, "magnetic_order": "none"}, "notes_on_the_results": {"notes": ["By Löwdin's projections in the DFT code, Pt's d orbitals hold 8.92 electrons, and dxy + dx²−y² − (dxz + dyz)/2 − dz² is −0.01, with z along the axis of Vzz. These counts move charge from anions to cations, so they compare only between sites with like neighbours, and to about 0.03 electron. A positive imbalance makes Vzz more positive, but uneven p orbitals, which aren't counted, often outweigh it.", "The gradient at Pt is what is left of large parts that cancel.", "At Rh1, Rh2 and Cu, a coarser mesh of k-points may change the gradient by up to a quarter, or by 0.04 × 10²¹ V/m² where it is small."]}, "run_times": {"this_property": ["r²SCAN single point with electric field gradients (4 atoms, 18,000 k-points): 95 s on 4 vCPUs (Intel Xeon).", "r²SCAN single point with electric field gradients on a coarser k-mesh as a check (4 atoms, 7,776 k-points): 30 s on 4 vCPUs (Intel Xeon).", "r²SCAN single point (4 atoms, 3,888 k-points): 33 s on 4 vCPUs (AMD EPYC).", "Together these used 11 vCPU-minutes."]}}